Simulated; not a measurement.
{"formula": "Ta2Ga3Al3", "space_group": "P-4m2", "property": "Bader charges", "method": {"name": "r²SCAN, with Bader's analysis of the density", "program": "our DFT code", "known_error": "In our tests on over 100 crystals, our DFT code's and VASP's mean charges of an element differed by 0.01 e in the median, and by about 0.3 e at most, in perchlorates, where our DFT code's match a calculation with all the electrons."}, "notes": ["Sites are numbered by element in the order of the structure's list, and are given only where an element's atoms differ by 0.05 e or more.", "A Bader charge is not an oxidation state: in a salt it's usually smaller, and in an alloy it also counts how the atoms share the space.", "Our own script averages the atoms' charges, and gives any maximum of the density on a bond between two like atoms of a non-metal or metalloid to those atoms.", "Electrons between the atoms, as in an electride, count as an atom's unless the density has a maximum there.", "The values leave out spin–orbit coupling."], "values": {"mean_charges_e": {"Ta": -0.06, "Ga": -0.64, "Al": 0.69}, "charges_of_unlike_sites_e": {"Ga1": -0.75, "Ga2": -0.59, "Al1": 0.94, "Al2": 0.55, "Al3": 0.57}, "mean_basin_volumes_Å3": {"Ta": 19.2, "Ga": 17.1, "Al": 11.7}}, "structure": {"cell": {"a": 3.804, "c": 8.614}, "sites": [["Ta", "2g", 0, 0.5, 0.2497], ["Ga", "1a", 0, 0, 0], ["Ga", "2g", 0, 0.5, 0.7428], ["Al", "1b", 0.5, 0.5, 0], ["Al", "1c", 0.5, 0.5, 0.5], ["Al", "1d", 0, 0, 0.5]], "relaxed_in": "r²SCAN", "starting_structure": "a calculated one, made by putting other elements into a structure from the Materials Project or the Crystallography Open Database and relaxing it with the learned potential PET-OMat"}, "ground_state": {"method": "r²SCAN", "program": "our DFT code", "energy_above_hull_meV_per_atom": 0, "magnetic_order": "none"}, "run_times": {"this_property": ["Our DFT code, r²SCAN single point with Bader charges (8 atoms, 648 k-points): 41 s on 4 vCPUs (AMD EPYC)."]}}